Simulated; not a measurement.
{"formula": "Nb", "space_group": "Im-3m", "property": "sound speeds, the Debye temperature, and rough estimates of the thermal conductivity", "method": {"name": "Christoffel's equation for sound, starting from the crystal as relaxed in AM05", "program": "VASP 6.6.1", "run_in": "AM05", "by_quantity": ["Debye temperature, longitudinal speed of sound, transverse speed of sound: AM05, from the elastic constants"], "in_general": "The elastic constants, from strained cells in the ground state's own method, give the speeds and the Debye temperature. Cahill's model gives the conductivity of a glass, and Slack's formula a rough one for the crystal, with no scattering calculated and the anharmonicity guessed from Poisson's ratio. In our test on 51 measured crystals, with r²SCAN's elastic constants, Slack's was typically off by a factor of 2.6, either way. The ground state's own program gives the stresses. Our own scripts fit the elastic constants to them, and apply the published formulas."}, "structure": {"cell": {"a": 3.269}, "sites": [["Nb", "2a", 0, 0, 0]], "relaxed_in": "AM05", "starting_structure": "a measured one from the Crystallography Open Database"}, "values": {"longitudinal_sound_speed_of_a_polycrystal_in_km/s": 5.04, "shear_sound_speed_of_a_polycrystal_in_km/s": 1.88, "Debye_mean_of_the_sound_speeds_in_km/s": 2.07, "highest_sound_speed_in_any_direction_in_km/s": 5.48, "lowest_sound_speed_in_any_direction_in_km/s": 1.46, "acoustic_impedance_of_a_polycrystal_in_MRayl": 44.5, "Debye_temperature_from_the_elastic_constants_in_K": 238, "least_lattice_thermal_conductivity_at_300_K_by_Cahill's_model_in_W/(m_K)": 0.66, "lattice_thermal_conductivity_at_300_K_by_Slack's_formula_in_W/(m_K)": null}, "notes_on_the_results": {"notes": ["Sound, from the elastic constants by VASP's AM05: in a polycrystal 5.04 km/s lengthwise and 1.88 in shear, from a bulk modulus of 182 GPa, a shear modulus of 31.2 GPa and a density of 8.83 g/cm³. Its acoustic impedance is 44.5 MRayl.", "The three waves' speeds in km/s are 5.48, 1.46 and 1.46 along a. Over all directions they range from 1.46 to 5.48.", "Debye temperature: 238 K, from a mean speed of 2.07 km/s, which is over the single crystal's directions and weights the slowest waves most.", "Cahill's model gives 0.66 W/(m K) at 300 K for the conductivity that its lattice would have as a glass, which is roughly the least that it could have.", "In AM05 it is a metal, whose electrons carry and scatter heat, so Slack's estimate is left out."]}, "run_times": {"this_calculation": ["The learned potential PET-OMat, finite-difference Hessian to precondition DFT's relaxation, 2 runs (1 atom): 1 s each on 4 vCPUs (AMD EPYC).", "VASP, AM05 relaxation in a fixed cell for the elastic constants, 2 runs (1 atom, 29×29×29 k-mesh, 1 step): 92 s to 2.9 min each on 16 vCPUs (AMD EPYC).", "Together these used 71 vCPU-minutes."]}}